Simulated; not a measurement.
{"formula": "BaCoGa", "space_group": "P2_1/m", "property": "magnetic ground state among collinear orders", "method": {"name": "r²SCAN+rVV10", "program": "dft", "known_error": "On metals of V to Ni other than oxides and halides in our tests, it told rightly whether a magnet has a net moment or is an antiferromagnet in 82 of 96, made strong magnets' net moments 14% too large on average, and gave moments to 13 of 22 that have no magnetic order. Its competing phases and elements may have used any of our builds. Put on one zero, their energies agreed within 0.13 meV per atom in nine of ten, but about one magnetic run in fifty ended in another state."}, "notes": ["The moments are spins alone, and a site's is that within a sphere whose radius is about 0.4 of its atom's shortest bond.", "Moments that are too large can reverse the polarisation's sign, as they do in iron.", "r²SCAN puts the magnetic metals Cr, Fe and Co too low in energy beside many of their compounds, so one that has been made can seem unstable, most of all where that element is among its competing phases.", "In our tests, without rVV10, r²SCAN made most magnetic metals' net moments too large, a few by over half. A weak moment can be several times too large, and even a large one may not be real."], "caution": "Some of these results are doubtful; see the notes after them.", "structure": {"cell": {"a": 4.636, "b": 4.076, "c": 9.324, "beta": 96.35}, "sites": [["Ba", "2e", 0.2189, 0.25, 0.2854], ["Co", "2e", 0.8804, 0.25, 0.9911], ["Ga", "2e", 0.361, 0.25, 0.9167]], "relaxed_in": "r²SCAN+rVV10", "starting_structure": "a calculated one from the Alexandria database"}, "values": {"magnetic_order": "ferromagnetic", "kind_of_order_is_decided_in_this_method": true, "net_moment_μB_per_formula_unit": 1.21, "magnetisation_T": 0.16, "site_moments_μB": {"Ba": -0.05, "Co": 1.55}, "spin_polarisation_at_fermi_level_percent": -15, "list_of_orders": [{"order": "parallel spins", "energy_meV_per_magnetic_atom": 0}, {"order": "spins opposed in none of the Co–Co pairs at 2.32 Å, none at 4.10 Å and half at 9.33 Å", "energy_meV_per_magnetic_atom": 11.1}, {"order": "spins opposed in none of the Co–Co pairs at 2.32 Å, all at 4.10 Å and all at 9.33 Å", "energy_meV_per_magnetic_atom": 21}, {"order": "spins opposed in none of the Co–Co pairs at 2.32 Å, none at 4.10 Å and all at 9.33 Å", "energy_meV_per_magnetic_atom": 22}, {"order": "spins opposed in all of the Co–Co pairs at 2.32 Å, all at 4.10 Å and none at 9.33 Å (1.0 μB on Co)", "energy_meV_per_magnetic_atom": 255}]}, "ground_state": {"method": "r²SCAN+rVV10", "program": "dft", "energy_above_hull_meV_per_atom": 167}, "notes_on_the_results": {"notes": ["By their coarse meshes of k-points, the list's energies can be several meV off.", "The polarisation is averaged over about 0.1 eV, and is negative since it favours the minority spin.", "This is the lowest state found from 14 collinear starts. The list's distances and energies, per Co, are from rougher runs with fewer k-points, on the structure relaxed from parallel spins. With the two compared states relaxed and with the full k-points, the best other state of short period (spins opposed in none of the pairs at 2.32 Å, all at 4.10 Å and all at 9.33 Å) lies 17.7 meV per Co higher. An order that turns over less often, as with two layers up and two down, or unevenly, as with one spin in four, lies closer to parallel spins, at +9.3 meV per Co with the full k-points, but isn't counted as the best other state. The list leaves out further states, from +26 up."]}}